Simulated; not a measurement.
{"formula": "Ag2Mg(SeO3)2", "space_group": "C2/m", "property": "electric field gradients and quadrupole couplings", "method": {"name": "r²SCAN", "program": "dft", "known_error": "In our tests on 74 crystals, 83 quadrupole couplings of various elements lay typically 10% from the measured ones, and within 25% four times in five, though small ones can be far off."}, "notes": ["The gradients are for atoms at rest. Vzz is the tensor's principal value of largest size. A coupling is the size of eQVzz/h, for the isotope's tabulated quadrupole moment Q (Stone, IAEA, INDC(NDS)-0833, 2021). A site's number counts its element's sites in the structure's order.", "The remaining notes are on the crystal's structure and ground state.", "r²SCAN puts Cu's and Ag's filled d levels too high, so such a compound's gap is typically 0.8 to 1.5 eV too narrow, and can close."], "caution": "Some of these results are doubtful; see the notes after them.", "structure": {"cell": {"a": 8.417, "b": 5.568, "c": 6.634, "beta": 112.99}, "sites": [["Ag", "4i", 0.1791, 0, 0.6004], ["Mg", "2a", 0, 0, 0], ["Se", "4i", 0.4137, 0, 0.248], ["O", "4i", 0.2497, 0, 0.0043], ["O", "8j", 0.0478, 0.2628, 0.2495]], "relaxed_in": "r²SCAN", "starting_structure": "a calculated one from the Alexandria database"}, "values": {"sites": {"Ag": {"Vzz_1e21_V_per_m2": -5.8, "asymmetry": 0.19}, "Mg": {"Vzz_1e21_V_per_m2": -0.83, "asymmetry": 0.86, "Vzz_axis": "at 21° to its shortest bond (to O)", "isotope": "25Mg", "quadrupole_coupling_size_MHz": 4.0, "highest_NQR_line_MHz": 1.08}, "Se": {"Vzz_1e21_V_per_m2": -32.9, "asymmetry": 0.09}, "O1": {"Vzz_1e21_V_per_m2": 14.8, "asymmetry": 0.2, "isotope": "17O", "quadrupole_coupling_size_MHz": 9.19, "highest_NQR_line_MHz": 2.73}, "O2": {"Vzz_1e21_V_per_m2": 13.4, "asymmetry": 0.04, "isotope": "17O", "quadrupole_coupling_size_MHz": 8.27, "highest_NQR_line_MHz": 2.48}}}, "ground_state": {"method": "r²SCAN", "program": "dft", "energy_above_hull_meV_per_atom": 78, "magnetic_order": "none"}, "notes_on_the_results": {"notes": ["Where the asymmetry is near 1, Vzz's sign and axis say little."]}, "run_times": {"this_property": ["r²SCAN single point with electric field gradients (11 atoms, 297 k-points): 17 s on 4 vCPUs (AMD EPYC)."]}}